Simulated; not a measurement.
{"formula": "W2Rh3Ir3", "space_group": "Pm", "property": "electric field gradients and quadrupole couplings", "method": {"name": "r²SCAN", "program": "dft", "known_error": "These runs use's own PAW data, which differ from the ground state's."}, "notes": ["The gradients are for atoms at rest. Vzz is the tensor's principal value of largest size. A coupling is the size of eQVzz/h, for the isotope's tabulated quadrupole moment Q (Stone, IAEA, INDC(NDS)-0833, 2021). A site's number counts its element's sites in the structure's order.", "Spin–orbit coupling is left out, which can move the gradients at and beside W and Ir. In our tests it moved some heavy elements' by next to nothing, and Bi's in Bi₂Se₃ by over half.", "We haven't compared a gradient at W1 and W2 with measurement, so the known error doesn't cover it."], "caution": "Some of these results are doubtful; see the notes after them.", "structure": {"cell": {"a": 5.478, "b": 4.371, "c": 5.486, "beta": 119.84}, "sites": [["W", "1a", 0, 0, 0], ["W", "1b", 0.3345, 0.5, 0.6716], ["Rh", "1a", 0.0027, 0, 0.5008], ["Rh", "1a", 0.5006, 0, 0.5011], ["Rh", "1b", 0.8361, 0.5, 0.1717], ["Ir", "1a", 0.5032, 0, 0.0035], ["Ir", "1b", 0.3371, 0.5, 0.1731], ["Ir", "1b", 0.8341, 0.5, 0.6699]], "relaxed_in": "r²SCAN", "starting_structure": "a calculated one from the Open Quantum Materials Database"}, "values": {"sites": {"W1": {"Vzz_1e21_V_per_m2": -9.14, "asymmetry": 0.49}, "W2": {"Vzz_1e21_V_per_m2": -4.46, "asymmetry": 0.97}, "Rh1": {"Vzz_1e21_V_per_m2": -1.65, "asymmetry": 0.74}, "Rh2": {"Vzz_1e21_V_per_m2": -2.02, "asymmetry": 0.56}, "Rh3": {"Vzz_1e21_V_per_m2": 1.58, "asymmetry": 0.96}, "Ir1": {"Vzz_1e21_V_per_m2": -6.51, "asymmetry": 0.13, "Vzz_axis": "along b", "isotope": "191Ir", "quadrupole_coupling_size_MHz": 128, "highest_NQR_line_MHz": 64.4}, "Ir2": {"Vzz_1e21_V_per_m2": -5.76, "asymmetry": 0.54, "Vzz_axis": "along b", "isotope": "191Ir", "quadrupole_coupling_size_MHz": 114, "highest_NQR_line_MHz": 59.6}, "Ir3": {"Vzz_1e21_V_per_m2": 4.51, "asymmetry": 0.97, "isotope": "191Ir", "quadrupole_coupling_size_MHz": 88.9, "highest_NQR_line_MHz": 51.0}}}, "ground_state": {"method": "r²SCAN", "program": "dft", "energy_above_hull_meV_per_atom": 1, "magnetic_order": "none"}, "notes_on_the_results": {"notes": ["By Löwdin's projections in the DFT code, Ir1's d orbitals hold 7.87 electrons, and dxy + dx²−y² − (dxz + dyz)/2 − dz² is +0.05, with z along the axis of Vzz; Ir2's d orbitals hold 7.86 electrons, and dxy + dx²−y² − (dxz + dyz)/2 − dz² is +0.03, with z along the axis of Vzz; Ir3's d orbitals hold 7.87 electrons, and dxy + dx²−y² − (dxz + dyz)/2 − dz² is −0.02, with z along the axis of Vzz. These counts move charge from anions to cations, so they compare only between sites with like neighbours, and to about 0.03 electron. A positive imbalance makes Vzz more positive, but uneven p orbitals, which aren't counted, often outweigh it.", "The gradient at Ir1, Ir2 and Ir3 is less sure than the known error says.", "At W1, W2, Rh1, Rh2 and Rh3, a coarser mesh of k-points may change the gradient by up to a quarter, or by 0.04 × 10²¹ V/m² where it is small.", "Where the asymmetry is near 1, Vzz's sign and axis say little."]}, "run_times": {"this_property": ["r²SCAN single point with electric field gradients (8 atoms, 3,510 k-points): 1.9 min on 16 vCPUs (Intel Xeon).", "r²SCAN single point with electric field gradients on a coarser k-mesh as a check (8 atoms, 1,728 k-points): 2.9 min on 4 vCPUs (Intel Xeon).", "r²SCAN single point (8 atoms, 768 k-points): 17 s on 16 vCPUs (AMD EPYC).", "Together these used 46 vCPU-minutes."]}}